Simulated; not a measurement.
{"what": "The passage of one Ag atom through monolayer h-BN with a Stone–Wales defect.", "series": ["Metals through monolayer h-BN with a Stone–Wales defect (the metal changes)", "Ag through openings in monolayer h-BN (the opening changes)", "Ag through sheets with a Stone–Wales defect (the sheet changes)"], "method": "Plane-wave PAW DFT in our DFT code, with a smooth cutoff about 510 eV, Gaussian smearing of 0.01 eV, a dipole correction and a search for lower electronic states at each minimum and top. Structures, and every value that names no other method, are from r²SCAN+rVV10 on Γ alone, at its own lattice constant. The values of HSE06+rVV10, rev-vdW-DF2, RPBE are single points at those structures, and not their own minima or saddles. HSE06's rVV10 has our DFT code's own fitted damping. RPBE has no dispersion. The periodic cell is neutral, with one guest, and the sheet free-standing, with no substrate, metal film or field. Energies are static, with no zero-point or thermal terms, and with collinear spin and no spin–orbit coupling.", "search": "The learned potential PET-MAD-S 1.6 proposed the structures: it dropped the atom on up to ten spots of each face (or of one, where they're alike) and put it at 16 random places in the sheet, all within 2.5 Å of the defect's middle, and relaxed 14 ways through, of which 1 had its minima relaxed in DFT. The minima and tops given here were then relaxed in r²SCAN+rVV10, with every atom free and the cell fixed, the tops by a climbing elastic band. The atom was also dropped into the widest channel in r²SCAN+rVV10 itself. The path is the lowest over all those hops, which may be joined through copies by symmetry. Hops that looked far lower than the highest weren't climbed. No path was tried on which the atom stays behind in place of one of the sheet's, so a lower route may exist.", "lab_check": "The barriers are unchecked, as we found no measured one for a metal's passage through a known opening. Against related measurements, mostly on supported sheets or bulk crystals, r²SCAN+rVV10 missed two of our marks. Taking a top under the free atom's energy plus 0.3 eV as passable, it gave 4 of 5 reported outcomes (3 of them inferred with DFT's help), but not the only one that was blocked, Au at bilayer silica. For K on graphene it gave a binding 46% (0.46 eV) stronger, and a height just over 7% lower, than those on graphite, against marks of 25% and 7%. It met our marks on 6 bond lengths in graphene's holes (1.2% off on average; 4 are EXAFS fits of N-doped carbon powders) and on adatoms' sites and magnetism (5 of 6 right, but not Co's site).", "known_errors": "The search can miss a lower path or minimum. A second one, with other random starts and twice the effort, moved 5 of 58 random cases' barriers by over 0.1 eV: one down by 0.4 eV (53%), and four up by 8 to 14%. Another learned potential led DFT to a barrier over 0.1 eV lower in 2 of 27 (by 4 to 5%), and to such a deeper minimum in 1 of 28 (by 7% of its binding). Cells about twice as large moved 10 barriers by 0.05 eV on average (1.5% of their mean, but 45% of the smallest), and their binding energies by up to 7%, though the cases that depend most on the k-mesh weren't among them. In 4 cases VASP, on the same structures, differed by up to 0.02 eV in the barrier (at most 8%) and up to 0.13 eV in the binding energy (29% of that one).", "definitions": "A minimum counts if the guest has pulled none of the sheet's atoms from its place and lies within 3.3 Å of the defect's axis, or else only where no other was found. A landing is the lowest such one that an atom dropped from that side relaxed into, which can lie within the sheet, or at which the proposed paths stopped at over 0.5 Å from the middle on that side, if the way from there has the same top. A barrier is the path's top over that landing, so it leaves out the energy to get away again afterwards. The binding energy is the free atom's and the empty sheet's, less that of the deepest minimum that counts, which needn't lie on the path. A height is over the sheet's middle plane, as that lies about the atom. The solid metal is fcc Ag.", "empty_sheet": {"cell": "B36N36", "unstrained_lattice_constant_A": 2.499, "faces_are_alike": false, "widest_straight_channel_radius_to_the_nuclei_A": 1.52, "buckling_A": 1.64, "cell_moment_muB": {"r²SCAN+rVV10": 0.0, "HSE06+rVV10": 0.0, "rev-vdW-DF2": 0.0, "RPBE": 0.0}, "highest_filled_and_lowest_empty_level_from_the_upper_vacuum_eV": {"r²SCAN+rVV10": [-5.66, -1.74], "HSE06+rVV10": [-6.22, -1.52]}, "about": "This is the lowest form that was found from starts near the plain cut. One whose atoms have hopped to other sites could be lower.", "largest_move_as_the_opening_relaxed_A": 0.89}, "free_atom_moment_muB": {"r²SCAN+rVV10": 1.0, "HSE06+rVV10": 1.0, "rev-vdW-DF2": 1.0, "RPBE": 1.0}, "outcome": "In the atom's deepest minimum the rotated bond has turned back, so the defect is gone, which gains the sheet alone 7.2 eV in r²SCAN+rVV10. The lowest path that was found goes by way of that healed sheet, so its top is no barrier for passing through the defect, and neither that nor a binding energy is given.", "landing_from_above": {"height_A": 2.72, "nearest_neighbours_A": {"N": [2.73], "B": [3.08, 3.08, 3.09]}, "guest_hirshfeld_moment_muB": 0.84, "guest_bader_charge_e": 0.0, "sheet_bonds_opened": ["B–B from 1.69 to 2.50 Å", "N–N from 1.45 to 2.50 Å"], "sheet_bonds_made": ["B–N from 2.47 to 1.45 Å", "B–N from 2.64 to 1.44 Å"], "largest_move_of_a_sheet_atom_A": 1.06, "cell_moment_muB": {"r²SCAN+rVV10": 1.0, "HSE06+rVV10": 1.0, "rev-vdW-DF2": 1.0, "RPBE": 1.0}, "highest_filled_and_lowest_empty_level_from_the_upper_vacuum_eV": {"r²SCAN+rVV10": [-4.52, -3.22], "HSE06+rVV10": [-4.52, -2.95]}}, "landing_from_below": {"height_A": -2.74, "nearest_neighbours_A": {"B": [2.74]}, "guest_hirshfeld_moment_muB": 0.85, "guest_bader_charge_e": 0.01, "sheet_bonds_opened": ["B–B from 1.69 to 2.50 Å", "N–N from 1.45 to 2.50 Å"], "sheet_bonds_made": ["B–N from 2.47 to 1.45 Å", "B–N from 2.64 to 1.45 Å"], "largest_move_of_a_sheet_atom_A": 1.05, "cell_moment_muB": {"r²SCAN+rVV10": 1.0, "HSE06+rVV10": 1.0, "rev-vdW-DF2": 1.0, "RPBE": 1.0}, "highest_filled_and_lowest_empty_level_from_the_upper_vacuum_eV": {"r²SCAN+rVV10": [-4.36, -3.08], "HSE06+rVV10": [-4.41, -2.84]}}, "top_of_the_path": {"height_A": 1.83, "nearest_neighbours_A": {"N": [2.18, 2.28, 2.31], "B": [2.4]}, "guest_hirshfeld_moment_muB": 0.14, "guest_bader_charge_e": 0.69, "sheet_bonds_opened": ["B–N from 1.46 to 2.29 Å", "N–N from 1.45 to 2.83 Å"], "largest_move_of_a_sheet_atom_A": 2.0, "cell_moment_muB": {"r²SCAN+rVV10": 1.0, "HSE06+rVV10": 1.0, "rev-vdW-DF2": 1.0, "RPBE": 1.0}, "highest_filled_and_lowest_empty_level_from_the_upper_vacuum_eV": {"r²SCAN+rVV10": [-5.17, -4.26], "HSE06+rVV10": [-5.77, -3.98]}, "energy_of_bending_the_sheet_alone_eV": 4.42}, "path": {"about": "From above to below, in r²SCAN+rVV10. Energies count from the landing from above, and the images' include the smearing's entropy.", "steps": [{"minimum_eV": 0.0, "height_A": 2.72, "nearest_neighbours_A": {"N": [2.73], "B": [3.08, 3.08, 3.09]}}, {"hop": "not climbed, as it looked far lower than the highest"}, {"minimum_eV": 0.0, "height_A": 2.73, "nearest_neighbours_A": {"B": [2.73]}}, {"hop": "climbed", "top_eV": 8.91, "images_height_A": [2.73, 2.78, 2.53, 2.19, 1.83, 1.37, 1.22], "images_eV": [0.0, 0.06, 0.69, 6.88, 8.91, 8.27, 8.15], "images_cell_moment_muB": [1.0, 1.0, 1.0, 1.0, 1.0, 1.0, 1.0]}, {"minimum_eV": 8.15, "height_A": 1.22, "nearest_neighbours_A": {"N": [2.05, 2.07, 2.32], "B": [2.15]}}, {"hop": "climbed", "top_eV": 8.74, "images_height_A": [1.22, 0.91, 0.42, -0.47, -1.21, -1.46, -1.55], "images_eV": [8.15, 8.29, 8.48, 8.74, 8.54, 8.46, 8.45], "images_cell_moment_muB": [1.0, 1.0, 1.0, 1.0, 1.0, 1.0, 1.0]}, {"minimum_eV": 8.45, "height_A": -1.55, "nearest_neighbours_A": {"N": [2.07, 2.08]}}, {"hop": "climbed", "top_eV": 8.7, "images_height_A": [-1.55, -1.6, -1.79, -2.15, -2.19, -2.51, -2.71, -2.74], "images_eV": [8.45, 8.48, 8.7, 6.66, 1.7, 0.22, 0.0, 0.0], "images_cell_moment_muB": [1.0, 1.0, 1.0, 1.0, 1.0, 1.0, 1.0, 1.0]}, {"minimum_eV": 0.0, "height_A": -2.74, "nearest_neighbours_A": {"B": [2.74]}}], "crosses_this_far_from_the_axis_A": 0.4}, "structures": {"about": "Cartesian positions in Å, from r²SCAN+rVV10, of the guest and of 24 of the sheet's atoms about its way.", "cell": [[14.996, 0.0, 0.0], [-7.498, 12.987, 0.0], [0.0, 0.0, 14.0]], "empty": ["B -0.38 -0.44 -0.41", "N 0.29 0.62 0.12", "B -1.72 2.45 0.18", "N -0.36 1.90 0.38", "N -1.79 3.93 0.28", "B 0.43 -1.92 -0.59", "N 1.75 -2.51 -0.36", "B 1.76 0.66 0.34", "N 2.94 -0.26 0.14", "B 0.75 2.72 0.72", "N 1.98 1.99 0.79", "B -0.60 4.75 0.47", "N 0.67 4.13 0.76", "B 2.96 -1.73 -0.09", "B 3.22 2.64 0.67", "N -4.33 -0.40 -0.32", "B -4.41 -1.85 -0.41", "N -3.21 -2.63 -0.62", "B -3.01 0.27 -0.32", "N -1.82 -0.55 -0.58", "B -4.26 2.45 -0.03", "N -2.97 1.72 -0.06", "B -1.95 -1.98 -0.74", "N -0.71 -2.74 -0.86"], "landing_from_above": ["Ag -0.60 1.80 2.67", "B -0.62 0.35 -0.05", "N 0.63 -0.36 -0.05", "B -1.88 2.53 -0.05", "N -0.62 1.80 -0.06", "N -1.88 3.97 -0.04", "B 0.63 -1.81 -0.02", "N 1.87 -2.53 -0.01", "B 1.88 0.36 -0.04", "N 3.12 -0.36 -0.02", "B 0.63 2.53 -0.05", "N 1.88 1.80 -0.05", "B -0.62 4.69 -0.03", "N 0.63 3.97 -0.05", "B 3.12 -1.80 0.00", "B 3.13 2.53 -0.03", "N -4.37 -0.36 0.01", "B -4.37 -1.80 0.02", "N -3.12 -2.53 0.01", "B -3.13 0.36 -0.02", "N -1.88 -0.36 -0.03", "B -4.38 2.53 -0.01", "N -3.13 1.80 -0.03", "B -1.87 -1.81 -0.01", "N -0.62 -2.53 -0.01"], "landing_from_below": ["Ag -0.58 0.43 -2.70", "B -0.63 0.36 0.04", "N 0.63 -0.36 0.05", "B -1.88 2.53 0.03", "N -0.62 1.81 0.05", "N -1.88 3.97 0.01", "B 0.63 -1.81 0.03", "N 1.87 -2.53 0.01", "B 1.88 0.36 0.03", "N 3.12 -0.36 0.01", "B 0.63 2.53 0.03", "N 1.87 1.80 0.02", "B -0.62 4.69 0.00", "N 0.63 3.97 0.01", "B 3.12 -1.80 0.00", "B 3.13 2.53 0.00", "N -4.37 -0.36 0.01", "B -4.37 -1.80 0.01", "N -3.12 -2.53 0.01", "B -3.13 0.36 0.03", "N -1.88 -0.36 0.05", "B -4.38 2.53 0.00", "N -3.12 1.80 0.02", "B -1.88 -1.81 0.03", "N -0.62 -2.53 0.02"], "top_of_the_path": ["Ag -1.14 0.70 2.39", "B 0.33 -0.58 0.99", "N 1.00 0.08 1.91", "B -1.90 2.58 0.34", "N -0.64 2.11 0.81", "N -1.89 4.00 0.03", "B 0.53 -1.94 0.12", "N 1.83 -2.53 -0.01", "B 2.03 0.53 0.97", "N 3.11 -0.33 0.47", "B 0.66 2.62 0.49", "N 1.92 1.91 0.54", "B -0.64 4.71 -0.03", "N 0.62 4.01 0.08", "B 3.07 -1.77 0.19", "B 3.14 2.57 0.16", "N -4.38 -0.37 0.06", "B -4.40 -1.81 -0.07", "N -3.17 -2.55 -0.12", "B -3.10 0.30 0.30", "N -1.92 -0.48 0.56", "B -4.37 2.51 0.05", "N -3.12 1.79 0.27", "B -1.93 -1.84 0.14", "N -0.69 -2.61 -0.08"]}, "run_times": ["relaxation with r²SCAN+rVV10 in our DFT code (2 atoms): 4 s on 8 vCPUs (AMD EPYC).", "starting structures, relaxed by the learned potential PET-MAD-S 1.6 (72 atoms): 128 s on 4 vCPUs (AMD EPYC).", "r²SCAN+rVV10 relaxations in our DFT code, with searches for lower electronic states, 17 runs (72 to 73 atoms): 30 to 347 s each on 16 vCPUs (AMD EPYC, Intel Xeon).", "a search for resting places and paths, by the learned potential PET-MAD-S 1.6 (73 atoms): 2,942 s on 8 vCPUs (AMD EPYC).", "r²SCAN+rVV10 climbing elastic band in our DFT code, with a search for lower electronic states at its top, 5 runs (73 atoms): 506 to 987 s each on 16 vCPUs (AMD EPYC, Intel Xeon).", "single points in our DFT code, with searches for lower electronic states, by r²SCAN+rVV10, rev-vdW-DF2, RPBE, 5 runs (1 to 73 atoms): 39 to 159 s each on 16 vCPUs (AMD EPYC).", "HSE06+rVV10 single point in our DFT code, started from r²SCAN+rVV10's, with searches for lower electronic states, 5 runs (1 to 73 atoms): 15 to 20 s each on one H200.", "single points in our DFT code, with searches for lower electronic states, by r²SCAN+rVV10 (72 atoms): 81 s on 16 vCPUs (AMD EPYC).", "r²SCAN+rVV10 relaxation of the solid metal in our DFT code (1 atoms): 7 s on 8 vCPUs (AMD EPYC)."]}